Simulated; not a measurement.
{"formula": "Co3IrGa4", "space_group": "I4/mmm", "property": "relaxed structure and formation energy", "method": {"name": "r²SCAN", "program": "dft", "known_error": "On magnetic metals in our tests, it missed measured formation enthalpies by 0.08 eV per atom and volumes by 2% on average. Its competing phases and elements may have used any of our builds. Put on one zero, their energies agreed within 0.13 meV per atom in nine of ten, but about one magnetic run in fifty ended in another state."}, "notes": ["A learned potential took the relaxation's first steps, and DFT finished it. No distortion of lower symmetry was looked for, except any that an order of spins or orbitals brings, so the crystal may be unstable against one.", "The values with spin–orbit coupling rest on a further run, with no atom moved and the spins started along c. All the others leave it out.", "The hull is built from a list of measured and predicted phases of these elements, in the same method. Most of those were relaxed by a learned potential and then loosely by DFT, which in a few left the potential's cell as it was.", "In our tests the cohesive energies of 22 transition metals missed by 0.4 eV per atom on average, and a compound carries its elements' errors in proportion.", "The states at the Fermi level are averaged over about 0.1 eV.", "A label such as Co1 counts that element's sites, in the structure's order.", "The formation energy is relative to ferromagnetic fcc Co (lower in r²SCAN than its usual form), fcc Ir and α-Ga.", "Our list of phases has no other structure of this formula, so none was compared.", "r²SCAN puts the magnetic metals Cr, Fe and Co too low in energy beside many of their compounds, so one that has been made can seem unstable, most of all where that element is among its competing phases. In our tests, the formation energies of CoSb, Co₂P, Zr₂Co, HfCo₂, FeGe, FeSi and Cr₃Si lay about 0.1 to 0.2 eV per atom above measured ones, but those of Pt's alloys with Cr or Fe (CrPt₃, FePt, FePt₃ and Fe₃Pt) lay about as far below.", "r²SCAN can give a metal moments that are too large, or that the real one lacks, and can choose the wrong order."], "caution": "Some of these results are doubtful; see the notes after them.", "values": {"formation_energy_eV_per_atom": -0.25, "energy_above_hull_meV_per_atom": 33, "cohesive_energy_eV_per_atom": 4.33, "band_gap_eV": 0.0, "states_at_fermi_level_per_eV_per_atom": 0.28, "unenhanced_sommerfeld_coefficient_mJ_per_K2_per_mol_of_atoms": 0.65, "density_g_per_cm3": 10.9, "volume_Å3_per_atom": 12.34, "magnetic_order": "ferrimagnetic", "kind_of_order_is_decided_in_this_method": false, "net_moment_μB_per_formula_unit": 0.46, "formation_energy_with_spin_orbit_eV_per_atom": -0.243, "band_gap_with_spin_orbit_eV": 0.0, "states_at_fermi_level_with_spin_orbit_per_eV_per_atom": 0.27, "dimensions_of_bonding": 3, "is_polar": false, "nearest_neighbours_Å": {"Co–Ga": 2.48, "Ir–Ga": 2.56}, "neighbours": {"Co1": "8 Ga at 2.56 Å, 2 Co at 2.86 Å and 4 Ir at 2.93 Å", "Co2": "8 Ga (4 at 2.48 and 4 at 2.49 Å), 5 Co (1 at 2.86 and 4 at 2.93 Å) and 1 Ir at 2.88 Å", "Ir": "8 Ga at 2.56 Å and 6 Co (2 at 2.88 and 4 at 2.93 Å)", "Ga": "6 Co (2 at 2.48, 2 at 2.49 and 2 at 2.56 Å), 2 Ir at 2.56 Å and 6 Ga (1 at 2.74, 4 at 2.93 and 1 at 3.00 Å)"}, "lowest_mixture_of_other_formulas": [{"formula": "CoGa", "space_group": "Pm-3m", "share_of_atoms": 0.583, "formation_energy_eV_per_atom": -0.189, "structure_is_from": "the Materials Project"}, {"formula": "Ir3Ga5", "space_group": "P-4n2", "share_of_atoms": 0.333, "formation_energy_eV_per_atom": -0.517, "structure_is_from": "the Materials Project"}, {"formula": "Co", "share_of_atoms": 0.083}], "energy_above_that_mixture_meV_per_atom": 33}, "structure": {"cell": {"a": 4.145, "c": 11.49}, "sites": [["Co", "2a", 0, 0, 0], ["Co", "4e", 0, 0, 0.249], ["Ir", "2b", 0, 0, 0.5], ["Ga", "8g", 0, 0.5, 0.1307]], "relaxed_in": "r²SCAN", "before_relaxation": {"source": "a calculated one from the Alexandria database", "space_group": "I4/mmm", "cell": {"a": 4.152, "c": 11.738}, "sites": [["Co", "2a", 0, 0, 0], ["Co", "4e", 0, 0, 0.2501], ["Ir", "2b", 0, 0, 0.5], ["Ga", "8g", 0, 0.5, 0.1307]]}}, "notes_on_the_results": {"notes": ["The magnetic order is undecided, since the lowest states are too close to rank with confidence.", "Its electrons could fill whole bands, but these overlap the next by at least 1.88 eV."]}, "run_times": {"relaxation_and_ground_state": ["The learned potential PET-OMat, first guess at the structure, which DFT may not use (8 atoms): 9 s on 4 vCPUs (AMD EPYC).", "r²SCAN single point, 7 runs (8 atoms): from 10 s (100 k-points, spin-polarised) to 27 s (864 k-points, spin-polarised) on 4 vCPUs (AMD EPYC), summing to 2.1 min.", "r²SCAN single point, 8 runs (16 atoms, spin-polarised): from 11 s (256 k-points, light settings) to 23 s (432 k-points) on 16 vCPUs (AMD EPYC), summing to 2.1 min.", "r²SCAN relaxation, with its SCF unconverged (8 atoms, 400 k-points, spin-polarised, 1 step): 66 s on 16 vCPUs (AMD EPYC).", "r²SCAN relaxation (8 atoms, 400 k-points, spin-polarised, 6 steps): 3.3 min on 16 vCPUs (AMD EPYC).", "r²SCAN single point (16 atoms, 256 k-points, spin-polarised, light settings): 96 s on 16 vCPUs (AMD EPYC).", "r²SCAN relaxation, 4 runs (16 atoms, spin-polarised): from 11 s (196 k-points, 7 steps) to 15 s (432 k-points, 4 steps) on 16 vCPUs (AMD EPYC), summing to 52 s.", "r²SCAN single point with band energies (8 atoms, 864 k-points, bands at 187 k-points, spin-polarised): 14 s on 16 vCPUs (AMD EPYC).", "r²SCAN single point with density of states (8 atoms, 243 k-points, 1,944-point k-mesh for the density of states, spin-polarised): 13 s on 16 vCPUs (AMD EPYC).", "r²SCAN+SOC single point with density of states (8 atoms, 243 k-points, 1,944-point k-mesh for the density of states): 27 s on 16 vCPUs (AMD EPYC).", "Together these used 2.8 vCPU-hours."]}}